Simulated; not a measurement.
{"formula": "Hf6Pt7Al16", "space_group": "Fm-3m", "property": "relaxed structure and formation energy", "method": {"name": "r²SCAN", "program": "dft", "known_error": "On alloys and other crystals with few anions or none in our tests, it missed measured formation enthalpies by 0.05 eV per atom and volumes by 1.5% on average. Its competing phases and elements may have used one too. Put on one zero, their energies agreed within 0.13 meV per atom in nine of ten, but about one magnetic run in fifty ended in another state."}, "notes": ["A learned potential took the relaxation's first steps, and DFT finished it. No distortion of lower symmetry was looked for, except any that an order of spins or orbitals brings, so the crystal may be unstable against one.", "The values with spin–orbit coupling rest on a further run, with no atom moved. All the others leave it out.", "The hull is built from a list of measured and predicted phases of these elements, in the same method. Most of those were relaxed by a learned potential and then loosely by DFT, which in a few left the potential's cell as it was.", "In our tests the cohesive energies of 22 transition metals missed by 0.4 eV per atom on average, and a compound carries its elements' errors in proportion.", "The states at the Fermi level are averaged over about 0.1 eV.", "A label such as Pt1 counts that element's sites, in the structure's order.", "The formation energy is relative to hcp Hf, fcc Pt and fcc Al.", "Our list of phases has no other structure of this formula, so none was compared."], "structure": {"cell": {"a": 12.305}, "sites": [["Hf", "24e", 0.3182, 0, 0], ["Pt", "4a", 0, 0, 0], ["Pt", "24d", 0, 0.25, 0.25], ["Al", "32f", 0.1201, 0.1201, 0.1201], ["Al", "32f", 0.3348, 0.3348, 0.3348]], "relaxed_in": "r²SCAN", "before_relaxation": {"source": "a calculated one from the Materials Project", "space_group": "Fm-3m", "cell": {"a": 12.294}, "sites": [["Hf", "24e", 0.3184, 0, 0], ["Pt", "4a", 0, 0, 0], ["Pt", "24d", 0, 0.25, 0.25], ["Al", "32f", 0.1202, 0.1202, 0.1202], ["Al", "32f", 0.3348, 0.3348, 0.3348]]}}, "values": {"formation_energy_eV_per_atom": -0.948, "energy_above_hull_meV_per_atom": 0, "cohesive_energy_eV_per_atom": 5.62, "band_gap_eV": 0.0, "states_at_fermi_level_per_eV_per_atom": 0.28, "unenhanced_sommerfeld_coefficient_mJ_per_K2_per_mol_of_atoms": 0.67, "density_g_per_cm3": 10.22, "volume_Å3_per_atom": 16.06, "magnetic_order": "none", "formation_energy_with_spin_orbit_eV_per_atom": -0.946, "band_gap_with_spin_orbit_eV": 0.0, "states_at_fermi_level_with_spin_orbit_per_eV_per_atom": 0.25, "dimensions_of_bonding": 3, "is_polar": false, "nearest_neighbours_Å": {"Pt–Al": 2.51, "Hf–Al": 2.88}, "neighbours": {"Hf": "8 Al (4 at 2.88 and 4 at 3.21 Å), 4 Hf at 3.16 Å and 4 Pt at 3.19 Å", "Pt1": "8 Al at 2.56 Å [cube]", "Pt2": "8 Al (4 at 2.51 and 4 at 2.70 Å) and 4 Hf at 3.19 Å [icosahedron]", "Al1": "4 Pt (1 at 2.56 and 3 at 2.70 Å), 6 Al (3 at 2.76 and 3 at 2.96 Å) and 3 Hf at 3.21 Å", "Al2": "3 Pt at 2.51 Å, 6 Al (3 at 2.76 and 3 at 2.95 Å) and 3 Hf at 2.88 Å [icosahedron]"}, "lowest_mixture_of_other_formulas": [{"formula": "Hf2PtAl3", "space_group": "Ama2", "share_of_atoms": 0.621, "formation_energy_eV_per_atom": -0.831, "structure_is_from": "our own calculations"}, {"formula": "PtAl2", "space_group": "Fm-3m", "share_of_atoms": 0.207, "formation_energy_eV_per_atom": -0.966, "structure_is_from": "the Materials Project"}, {"formula": "Pt2Al3", "space_group": "P-3m1", "share_of_atoms": 0.172, "formation_energy_eV_per_atom": -1.083, "structure_is_from": "the Materials Project"}], "energy_above_that_mixture_meV_per_atom": -45}, "notes_on_the_results": {"notes": ["The relaxed crystal is itself among the listed phases, one from the Materials Project, and the Materials Project or the COD lists a sample in its space group.", "No lower state came from starting with parallel spins."]}, "run_times": {"relaxation_and_ground_state": ["The learned potential PET-MAD, first guess at the structure, which DFT may not use (29 atoms): 16 s on 4 vCPUs (AMD EPYC).", "r²SCAN single point, 4 runs (29 atoms): from 15 s (4×4×4 k-mesh, light settings) to 29 s (4×4×4 k-mesh, spin-polarised, light settings) on 4 vCPUs (AMD EPYC), summing to 92 s.", "r²SCAN single point (29 atoms, 6×6×6 k-mesh): 8 s on 16 vCPUs (AMD EPYC).", "r²SCAN relaxation (29 atoms, 5×5×5 k-mesh, 5 steps): 17 s on 16 vCPUs (AMD EPYC).", "r²SCAN single point with band energies (29 atoms, 5×5×5 k-mesh, bands at 29 k-points): 15 s on 16 vCPUs (AMD EPYC).", "r²SCAN single point with density of states (29 atoms, 4×4×4 k-mesh, 8×8×8 k-mesh for the density of states): 13 s on 16 vCPUs (AMD EPYC).", "r²SCAN+SOC single point with density of states (29 atoms, 4×4×4 k-mesh, 8×8×8 k-mesh for the density of states): 42 s on 16 vCPUs (AMD EPYC).", "Together these used 33 vCPU-minutes."]}}